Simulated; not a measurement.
{"formula": "EuAg5In", "space_group": "Pnma", "property": "magnetic ground state among collinear orders", "method": {"name": "r²SCAN", "program": "dft", "known_error": "On compounds whose moments are Eu's in our tests, it told rightly whether a magnet has a net moment or is an antiferromagnet in 40 of 65, gave a net moment to 25 of the 51 antiferromagnets, and gave moments to all 6 that have no magnetic order. Its competing phases and elements may have used any of our builds. Put on one zero, their energies agreed within 0.13 meV per atom in nine of ten, but about one magnetic run in fifty ended in another state."}, "notes": ["The moments are spins alone, and a site's is that within a sphere whose radius is about 0.4 of its atom's shortest bond.", "r²SCAN puts Eu's filled 4f levels too high, which narrows the gap of a compound of divalent Eu or closes it, and its volume can be 5% too small.", "r²SCAN can choose the wrong magnetic order in a metal."], "caution": "Some of these results are doubtful; see the notes after them.", "values": {"magnetic_order": "antiferromagnetic", "kind_of_order_is_decided_in_this_method": false, "net_moment_μB_per_formula_unit": 0.0, "site_moments_μB": {"Eu": [6.85, -6.85]}, "list_of_orders": [{"order": "the ground state's order (spins opposed in all of the Eu–Eu pairs at 5.39 Å, half at 5.65 Å and all at 6.29 Å)", "energy_meV_per_magnetic_atom": -3.7}, {"order": "spins opposed in all of the Eu–Eu pairs at 5.39 Å, half at 5.65 Å and none at 6.29 Å", "energy_meV_per_magnetic_atom": -3.4}, {"order": "spins opposed in all of the Eu–Eu pairs at 5.39 Å, none at 5.65 Å and half at 6.29 Å", "energy_meV_per_magnetic_atom": -3.2}, {"order": "spins opposed in half of the Eu–Eu pairs at 5.39 Å, 3/4 at 5.65 Å and half at 6.29 Å", "energy_meV_per_magnetic_atom": -2.6}, {"order": "parallel spins", "energy_meV_per_magnetic_atom": 0}]}, "structure": {"cell": {"a": 9.091, "b": 5.659, "c": 11.372}, "sites": [["Eu", "4c", 0.241, 0.25, 0.0593], ["Ag", "4c", 0.0966, 0.25, 0.5194], ["Ag", "4c", 0.1815, 0.25, 0.7596], ["Ag", "4c", 0.4304, 0.25, 0.5887], ["Ag", "8d", 0.0657, 0.0062, 0.307], ["In", "4c", 0.3537, 0.25, 0.3536]], "relaxed_in": "r²SCAN", "starting_structure": "a measured one from the Crystallography Open Database"}, "ground_state": {"method": "r²SCAN", "program": "dft", "energy_above_hull_meV_per_atom": 0}, "notes_on_the_results": {"notes": ["By their coarse meshes of k-points, the list's energies can be several meV off.", "The magnetic order is undecided, since the lowest states are too close to rank with confidence. One of them has a net moment of 3.5 μB per formula unit, and the values are for another. Spins are opposed in all of the Eu–Eu pairs at 5.39 Å and in half at 5.66 Å. The spins form alternating (100) layers, 4.5 Å apart.", "This is the lowest state found from ten collinear starts. The list's distances and energies, per Eu, are from rougher runs with fewer k-points, on the structure relaxed from parallel spins. With the two compared states relaxed and with the full k-points, this state lies 3.6 meV per Eu below parallel spins. The list leaves out further states, from −2.3 up."]}}